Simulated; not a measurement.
{"formula": "Ca3Au7Sn4", "space_group": "Imm2", "property": "Mössbauer parameters", "of": {"nucleus": "197Au"}, "method": {"name": "r²SCAN", "program": "dft", "known_error": "Those of linear gold(I) were 11 to 38% too small, and those of square-planar gold(III) up to 1.9 mm/s off, most of all where the measured one is near zero."}, "notes": ["Spin–orbit coupling is left out, which can move the gradients at and beside Au and Sn. In our tests it moved some heavy elements' by next to nothing, and Bi's in Bi₂Se₃ by over half.", "The line was fitted to shifts from −1.47 to +2.45 mm/s, so one outside that range may be further off."], "structure": {"cell": {"a": 4.573, "b": 13.414, "c": 10.255}, "sites": [["Ca", "2a", 0, 0, 0], ["Ca", "4d", 0, 0.3107, 0.0249], ["Au", "2a", 0, 0, 0.5165], ["Au", "2b", 0, 0.5, 0.1956], ["Au", "2b", 0, 0.5, 0.8361], ["Au", "4d", 0, 0.1288, 0.74], ["Au", "4d", 0, 0.3443, 0.6336], ["Sn", "4d", 0, 0.1258, 0.2853], ["Sn", "4d", 0, 0.3312, 0.3731]], "relaxed_in": "r²SCAN", "starting_structure": "a guess, made by putting other elements into another crystal's structure, and relaxing or resizing it with learned potentials"}, "values": {"sites": {"Au1": {"isomer_shift_mm_per_s": null, "quadrupole_splitting_mm_per_s": 1.3, "Vzz_1e21_V_per_m2": 11.8, "asymmetry": 0.49, "Vzz_axis": "along b"}, "Au2": {"isomer_shift_mm_per_s": null, "quadrupole_splitting_mm_per_s": -1.45, "Vzz_1e21_V_per_m2": -12.5, "asymmetry": 0.76, "Vzz_axis": "along a"}, "Au3": {"isomer_shift_mm_per_s": null, "quadrupole_splitting_mm_per_s": -0.27, "Vzz_1e21_V_per_m2": -2.49, "asymmetry": 0.32, "Vzz_axis": "along a"}, "Au4": {"isomer_shift_mm_per_s": null, "quadrupole_splitting_mm_per_s": 2.62, "Vzz_1e21_V_per_m2": 24.6, "asymmetry": 0.19, "Vzz_axis": "at 79° to its shortest bond (to Sn)"}, "Au5": {"isomer_shift_mm_per_s": null, "quadrupole_splitting_mm_per_s": 2.47, "Vzz_1e21_V_per_m2": 23.1, "asymmetry": 0.26, "Vzz_axis": "at 74° to its shortest bond (to Sn)"}}}, "ground_state": {"method": "r²SCAN", "program": "dft", "energy_above_hull_meV_per_atom": 22, "magnetic_order": "none"}, "notes_on_the_results": {"notes": ["The parameters are for atoms at rest. Velocities are for the γ ray of 77.3 keV. The splitting has the sign of eQVzz, for the ground level's tabulated quadrupole moment Q of +547 mb (Stone, IAEA, INDC(NDS)-0833, 2021). A site's number counts its element's sites in the structure's order.", "At Au1 the isomer shift comes out as +1.15 mm/s.", "At Au2 the isomer shift comes out as +1.23 mm/s.", "At Au3 the isomer shift comes out as +1.47 mm/s.", "At Au4 the isomer shift comes out as +2.51 mm/s.", "At Au5 the isomer shift comes out as +3.34 mm/s.", "By Löwdin's projections in the DFT code, Au2's d orbitals hold 9.71 electrons, and dxy + dx²−y² − (dxz + dyz)/2 − dz² is −0.01, with z along the axis of Vzz; Au4's d orbitals hold 9.69 electrons, and dxy + dx²−y² − (dxz + dyz)/2 − dz² is −0.05, with z along the axis of Vzz; Au5's d orbitals hold 9.69 electrons, and dxy + dx²−y² − (dxz + dyz)/2 − dz² is −0.06, with z along the axis of Vzz. These counts move charge from anions to cations, so they compare only between sites with like neighbours, and to about 0.03 electron. A positive imbalance makes Vzz more positive, but uneven p orbitals, which aren't counted, often outweigh it.", "The isomer shift is against a source in Pt, from the density at the nucleus by a straight line that is fitted to the measured shifts of 12 sites. It misses those by nearly a fifth of their range, so the shift isn't given as a value."]}, "run_times": {"this_property": ["r²SCAN single point with electric field gradients (14 atoms, 675 k-points): 5.1 min on 4 vCPUs (Intel Xeon).", "r²SCAN single point with electric field gradients on a coarser k-mesh as a check (14 atoms, 288 k-points): 4.0 min on 4 vCPUs (Intel Xeon).", "r²SCAN single point (14 atoms, 288 k-points): 44 s on 16 vCPUs (Intel Xeon).", "Together these used 48 vCPU-minutes."]}}